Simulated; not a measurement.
{"formula": "V3Mn4Ge", "space_group": "Pmmm", "property": "Bader charges", "method": {"name": "r²SCAN, with Bader's analysis of the density", "program": "our DFT code", "known_error": "In our tests on over 100 crystals, our DFT code's and VASP's mean charges of an element differed by 0.01 e in the median, and by about 0.3 e at most, in perchlorates, where our DFT code's match a calculation with all the electrons."}, "notes": ["Sites are numbered by element in the order of the structure's list, and are given only where an element's atoms differ by 0.05 e or more.", "A Bader charge is not an oxidation state: in a salt it's usually smaller, and in an alloy it also counts how the atoms share the space.", "Our own script averages the atoms' charges, and gives any maximum of the density on a bond between two like atoms of a non-metal or metalloid to those atoms.", "Electrons between the atoms, as in an electride, count as an atom's unless the density has a maximum there.", "The remaining notes are on the crystal's structure and ground state.", "r²SCAN can give a metal moments that are too large, or that the real one lacks, and can choose the wrong order.", "r²SCAN's large moments on V or Mn made several metals' volumes over 5% too large in our tests."], "values": {"mean_charges_e": {"V": 0.59, "Mn": -0.23, "Ge": -0.84}, "charges_of_unlike_sites_e": {"Mn1": -0.46, "Mn2": 0.05, "Mn3": -0.26}, "mean_basin_volumes_Å3": {"V": 12.0, "Mn": 14.1, "Ge": 17.6}}, "structure": {"cell": {"a": 3.114, "b": 4.195, "c": 8.416}, "sites": [["V", "1a", 0, 0, 0], ["V", "2r", 0, 0.5, 0.2568], ["Mn", "1f", 0.5, 0.5, 0], ["Mn", "1h", 0.5, 0.5, 0.5], ["Mn", "2s", 0.5, 0, 0.2464], ["Ge", "1c", 0, 0, 0.5]], "relaxed_in": "r²SCAN", "starting_structure": "a calculated one from the Alexandria database"}, "ground_state": {"method": "r²SCAN", "program": "our DFT code", "energy_above_hull_meV_per_atom": 0, "magnetic_order": "ferrimagnetic"}, "run_times": {"this_property": ["Our DFT code, r²SCAN single point with Bader charges (8 atoms, 792 k-points, spin-polarised): 37 s on 16 vCPUs (AMD EPYC)."]}}